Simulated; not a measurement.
{"formula": "PtBi", "space_group": "P6_3/mmc", "property": "surface energy and work function", "of": {"face": "(0 0 0 1)", "terminations": ["Bi, with Pt at 1.38 Å beneath it as cut", "Pt, with Bi at 1.38 Å beneath it as cut"]}, "method": {"name": "r²SCAN on a slab", "program": "dft", "known_error": "In our r²SCAN tests, work functions were 0.2 eV too low on average and up to 0.7 (37 faces of 16 crystals), and five elements' mean surface energies within 21% of measurement; compounds' are untested."}, "notes": ["The surface stress is rough: in our test on one face of a metal, it went from 0.8 to 1.9 N/m with the mesh and the thickness.", "The cut breaks 18.1 Pt–Bi (2.88 Å) and 6.0 Pt–Pt (2.77 Å) bonds per nm², for the two new faces together.", "The slab's two sides differ, so its energy and stress are their means, and any pair of numbers is in the order of the terminations.", "The slab is bare and stoichiometric. A learned potential (PET-OMat) chose its cut and starting positions, from which r²SCAN relaxed it, with its middle held. A reconstruction may have been missed, and no other thickness was tried.", "The values leave out spin–orbit coupling."], "caution": "The crystal's structure or ground state is in some doubt; see the notes after the results.", "values": {"mean_surface_energy_J_per_m2": 1.12, "work_function_eV": [4.06, 4.67], "mean_tensile_surface_stress_averaged_over_directions_N_per_m": 1.8, "outer_atoms_move_out_from_slab_middle_A": [{"Bi": -0.1}, {"Pt": -0.13}]}, "structure": {"cell": {"a": 4.381, "c": 5.539}, "sites": [["Pt", "2a", 0, 0, 0], ["Bi", "2c", "1/3", "2/3", 0.25]], "relaxed_in": "r²SCAN", "starting_structure": "a measured one from the Crystallography Open Database", "slab": {"atoms": 12, "thickness_A": 16.6, "surface_cell": {"a": 4.38, "b": 4.38, "gamma": 120.0}}}, "ground_state": {"method": "r²SCAN", "program": "dft", "energy_above_hull_meV_per_atom": 0, "magnetic_order": "none"}, "notes_on_the_results": {"notes": ["Another cut of this face gives 1.01 J/m².", "The remaining notes are on the crystal's structure and ground state.", "Learned potentials relaxed some other structures of this formula and put them higher, and DFT didn't calculate them, so one may still be lower."]}, "run_times": {"this_property": ["The learned potential PET-OMat, first guess at the structure, which DFT may not use (4 atoms): 9 s on 4 vCPUs (AMD EPYC).", "The learned potential PET-OMat, screening and relaxations of candidate slabs, 3 runs (at most 112 atoms): from 28 s (1 face) to 83 s (13 faces) on 16 vCPUs, summing to 2.4 min.", "r²SCAN relaxation in a fixed cell, 4 runs (cell with vacuum): from 16 s (12 atoms, 81 k-points, 5 steps) to 75 s (24 atoms, 45 k-points, 5 steps) on 16 vCPUs (AMD EPYC), summing to 2.5 min.", "r²SCAN single point, 4 runs: from 14 s (8 atoms, 1,248 k-points) to 1.8 min (24 atoms, 104 k-points, cell with vacuum) on 16 vCPUs (AMD EPYC), summing to 3.1 min.", "r²SCAN single point, 4 runs: from 18 s (4 atoms, 2,028 k-points) to 49 s (4 atoms, 2,400 k-points) on 4 vCPUs (AMD EPYC), summing to 2.2 min.", "Together these used 2.3 vCPU-hours.", "These runs were for 4 cuts of its faces together."]}}